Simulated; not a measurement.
{"formula": "PbIBr", "space_group": "Pnma", "property": "orbital make-up of the electronic states", "method": {"name": "r²SCAN+rVV10, with Löwdin's projections of the states", "program": "our DFT code", "known_error": "In our tests on 61 crystals, our DFT code and VASP agreed within 0.05 eV on a centre and 1 point on a share nine times in ten, but another choice of orbitals often changes a share by 10 to 60% of itself, and typically moves a centre by 0.1 eV, or by 0.3 for an early metal's d and 0.7 for a metal's p."}, "notes": ["Our DFT code projects the states on free atoms' orbitals, made orthogonal by Löwdin's method, and our own script averages over energy, so counts and shares are approximate.", "A shell's centre is the mean energy of the middle 80% of its filled states, over all its element's atoms, and its marks are the means around their 10% and 90% points. Its count includes its share of the bonds, so a formally empty shell has one too.", "Energies are from the valence-band top, and states are counted down to −17 eV. A shell may have gaps between its marks, so its centre is a mean and needn't be a level. Weight in a distant band can pull a mark far out, and the centre too.", "The shares of the highest filled and the lowest empty state are means over any states that are degenerate with them. Those within 0.3 eV can differ, since a flatter band nearby can outweigh that state.", "The rest of the states lies in shells that aren't named, such as most elements' outer s, or in no orbital, as between the atoms.", "These states are calculated without spin–orbit coupling, which would split Br 4p, I 5p and Pb 6p.", "The remaining notes are on the crystal's structure and ground state.", "Without spin–orbit coupling, the gap in r²SCAN+rVV10 of a halide of Tl or Pb is typically about 10% too narrow.", "With spin–orbit coupling a gap in r²SCAN+rVV10 is usually too narrow, so it needn't be nearer the real one than the gap without."], "structure": {"cell": {"a": 8.664, "b": 4.443, "c": 10.485}, "sites": [["Pb", "4c", 0.1639, 0.25, 0.1546], ["I", "4c", 0.0004, 0.25, 0.6708], ["Br", "4c", 0.3428, 0.25, 0.4464]], "relaxed_in": "r²SCAN+rVV10", "starting_structure": "a calculated one from the Materials Project"}, "values": {"filled_shells": {"Pb 6s": {"electrons_per_atom": 2.0, "centre_eV": -6.88, "lower_mark_eV": -8.0, "upper_mark_eV": -1.7}, "Pb 6p": {"electrons_per_atom": 1.5, "centre_eV": null, "lower_mark_eV": null, "upper_mark_eV": -1.1}, "I 5p": {"electrons_per_atom": 5.3, "centre_eV": -1.19, "lower_mark_eV": -3.1, "upper_mark_eV": -0.3}, "Br 4p": {"electrons_per_atom": 5.4, "centre_eV": -2.02, "lower_mark_eV": -3.7, "upper_mark_eV": -0.7}}, "shares_within_0.3_eV_of_the_valence_band_top_percent": {"I 5p": 76, "Br 4p": 17, "Pb 6s": 4, "Pb 6p": 2, "the rest": 1}, "shares_within_0.3_eV_of_the_conduction_band_bottom_percent": {"Pb 6p": 76, "I 5p": 8, "Br 4p": 4, "Pb 6s": 1, "the rest": 11}, "shares_of_the_highest_filled_state_percent": {"I 5p": 68, "Br 4p": 24, "Pb 6s": 7, "Pb 6p": 1}, "shares_of_the_lowest_empty_state_percent": {"Pb 6p": 77, "I 5p": 7, "Br 4p": 3, "the rest": 13}}, "ground_state": {"method": "r²SCAN+rVV10", "program": "our DFT code", "energy_above_hull_meV_per_atom": 0, "magnetic_order": "none"}, "notes_on_the_results": {"notes": ["Part of Pb 6p lies far down, among the s bands, which pull its lower mark down to −12.6 eV, and can pull its centre too, which comes out at −3.43 eV, so neither is given as a value."]}, "run_times": {"this_property": ["Our DFT code, r²SCAN+rVV10 single point with density of states (12 atoms, 54 k-points, 546-point k-mesh for the density of states): 31 s on 16 vCPUs (AMD EPYC)."]}}